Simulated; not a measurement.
{"formula": "LaInO3", "space_group": "P6_3cm", "property": "lattice thermal conductivity", "of": {"temperature_K": 300}, "method": {"name": "the phonons' Boltzmann equation with three-phonon, four-phonon and isotope scattering, and wave-like tunnelling between branches, on forces from r²SCAN", "program": "The DFT code, phono3py 4.13 and FourPhonon 1.3, with our own scripts for the force constants", "known_error": "In our test of r²SCAN near 300 K on 44 crystals that are bonded in three dimensions, it lay typically 13% above single crystals' measured values and 50% above polycrystals', and one in ten was off by a factor of 2."}, "notes": ["The crystal is taken as perfectly ordered, and any mixing of its elements on one kind of site, as in a solid solution, would usually lower the conductivity, and greatly if their masses differ widely.", "The conductivity is a mean over directions, for the perfect lattice as it is at 0 K, whether or not that survives to this temperature.", "The force constants were fitted to the forces in 48 randomly displaced supercells, with Born charges found by perturbation theory with r²SCAN.", "The strongest bonds set the cubic forces' share, which says little of a loosely held atom.", "The carriers' medians are weighted by the heat that each mode carries, and that of the free path needn't be the product of the other two. These medians follow whichever modes still carry the heat, so more scattering can raise them.", "Branches are counted from the lowest at each wavevector.", "The phonons' mesh has 147 wavevectors, and a listed mode's share of the heat is that of all its equivalent wavevectors together. The modes nearest Γ also stand for the longer waves that the mesh misses, so their shares, and those of the lowest frequencies, depend on the mesh.", "Tunnelling between branches is in the conductivity, and is left out of the shares of the heat and of the medians.", "The grains' walls are taken to scatter every phonon.", "An element's sites are numbered in the order in which the structure lists them.", "Wavevectors q are in the reciprocal axes of the conventional cell.", "The remaining notes are on the crystal's structure and ground state.", "The gap in r²SCAN is typically 20 to 30% too narrow, by our tests."], "values": {"conductivity_W_per_m_K": 12, "conductivity_by_axis_W_per_m_K": {"a": 12, "b": 12, "c": 13}, "isotopically_pure_conductivity_W_per_m_K": 12, "conductivity_in_100_nm_grains_W_per_m_K": 5.3, "frequency_below_which_heat_is_carried_in_100_nm_grains_cm-1": {"50%": 70, "90%": 144}, "percent_of_heat_by_the_lowest_three_branches_in_100_nm_grains": 44, "lattice_thermal_diffusivity_mm2_per_s": 5.5, "isochoric_heat_capacity_MJ_per_m3_K": 2.2, "heat_carriers": {"median_free_path_nm": 150, "median_speed_km_per_s": 2.8, "median_lifetime_ps": 48, "percent_of_heat_capacity_that_carries_half_the_heat": 0.49}, "frequency_below_which_heat_is_carried_cm-1": {"50%": 46, "90%": 111}, "percent_of_heat_by_frequency_cm-1": {"0 to 40": 39, "40 to 60": 26, "60 to 80": 15, "80 to 100": 6, "100 to 120": 6, "120 to 140": 4, "over 140": 4}, "percent_of_heat_by_branch": {"1": 28, "2": 26, "3": 15, "4": 3, "5": 1, "6": 2, "7 to 90": 27}, "modes_that_carry_the_most_heat": [{"branch": 1, "at": "q = (1/7, 0, 0)", "equivalent_wavevectors": 6, "frequency_cm-1": 23, "speed_km_per_s": 2.8, "lifetime_ps": 250, "percent_of_heat": 10.3}, {"branch": 3, "at": "q = (1/7, 0, 0)", "equivalent_wavevectors": 6, "frequency_cm-1": 46, "speed_km_per_s": 5.4, "lifetime_ps": 53, "percent_of_heat": 8.1}, {"branch": 7, "at": "q = (1/7, 0, 1/3)", "equivalent_wavevectors": 12, "frequency_cm-1": 70, "speed_km_per_s": 5.4, "lifetime_ps": 26, "percent_of_heat": 7.6}, {"branch": 2, "at": "q = (1/7, 0, 0)", "equivalent_wavevectors": 6, "frequency_cm-1": 26, "speed_km_per_s": 3.0, "lifetime_ps": 150, "percent_of_heat": 7.1}, {"branch": 2, "at": "q = (1/7, 0, 1/3)", "equivalent_wavevectors": 12, "frequency_cm-1": 36, "speed_km_per_s": 2.9, "lifetime_ps": 80, "percent_of_heat": 6.8}, {"branch": 1, "at": "q = (1/7, 0, 1/3)", "equivalent_wavevectors": 12, "frequency_cm-1": 33, "speed_km_per_s": 2.6, "lifetime_ps": 67, "percent_of_heat": 4.7}, {"branch": 1, "at": "q = (0, 0, 1/3)", "equivalent_wavevectors": 2, "frequency_cm-1": 27, "speed_km_per_s": 3.0, "lifetime_ps": 200, "percent_of_heat": 4.1}, {"branch": 2, "at": "q = (0, 0, 1/3)", "equivalent_wavevectors": 2, "frequency_cm-1": 27, "speed_km_per_s": 3.0, "lifetime_ps": 200, "percent_of_heat": 4.1}], "heat_capacity_weighted_anharmonic_linewidth_percent_of_frequency": 2.5, "cubic_forces_at_classical_thermal_displacements_percent_of_harmonic": 17, "four_phonon_percent_of_heat_carrying_phonons_scattering": 6, "tunnelling_percent_of_conductivity": 5}, "structure": {"cell": {"a": 6.61, "c": 12.437}, "sites": [["La", "2a", 0, 0, 0], ["La", "4b", "1/3", "2/3", 0.0302], ["In", "6c", 0.3337, 0, 0.2682], ["O", "2a", 0, 0, 0.2886], ["O", "4b", "1/3", "2/3", 0.2524], ["O", "6c", 0.3136, 0, 0.1012], ["O", "6c", 0.3531, 0, 0.4347]], "relaxed_in": "r²SCAN", "starting_structure": "a calculated one from the Alexandria database"}, "ground_state": {"method": "r²SCAN", "program": "dft", "energy_above_hull_meV_per_atom": 25, "magnetic_order": "none"}, "notes_on_the_results": {"notes": ["The conductivity would be 7% higher without four-phonon scattering, and unchanged in the relaxation-time approximation.", "Our own correction for the longest sound waves, which phono3py's mesh samples poorly, gives 22% of the conductivity.", "Tunnelling isn't calculated again for the mean values without four-phonon scattering, with one isotope of each element and in grains, but is held at 0.59 W/(m K).", "By the fitted force constants, the lowest optical mode at Γ is 64 cm⁻¹, moving the atoms mostly along c, with 86% of its kinetic energy on La (86% on La2) and 14% on O; and the lowest mode of the waves that double the cell, at A, is 40 cm⁻¹, moving the atoms mostly perpendicular to c, with 48% of its kinetic energy on La (32% on La2 and 16% on La1), 37% on In and 14% on O.", "A separate calculation of its harmonic spectrum, by frozen waves, found no imaginary mode at its own wavevectors.", "The remaining notes are on the crystal's structure and ground state.", "The crystal lies 25 meV per atom above another structure of this formula, a measured one (COD 2013696) in space group Pnma."]}, "run_times": {"this_property": ["Drawing of randomly displaced supercells: 2 s on 4 vCPUs (AMD EPYC).", "r²SCAN single point, 52 runs: from 9 s (90 atoms, 2 k-points) to 33 s (150 atoms, 4 k-points) on 16 vCPUs (AMD EPYC), summing to 17 min.", "r²SCAN DFPT permittivity and Born charges with their ground state (30 atoms, 48 k-points, further k-points of its own for the field's response): 41 s on 16 vCPUs (AMD EPYC).", "phono3py and FourPhonon, phonon Boltzmann transport with three-phonon scattering and randomly sampled four-phonon processes, after a fit of force constants to given forces (30 atoms, 147 three-phonon q-points): 5.4 min on 16 vCPUs (AMD EPYC).", "Together these used 6.1 vCPU-hours."]}}